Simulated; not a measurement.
{"formula": "Ag2Ga2Te3Se", "space_group": "C2", "property": "band gap under pressure", "method": {"name": "r²SCAN+rVV10, from cells of slightly less and more volume with the shape and atoms relaxed, at 0 K", "program": "dft", "known_error": "In our tests of r²SCAN on nine mostly stiff crystals without moments, the gap's dE/d ln V was on average 1.0 eV from the measured one and its dE/dP 7 meV per GPa, though a soft crystal's error per GPa can be many times that."}, "notes": ["The slopes leave out spin–orbit coupling, which can change them.", "The remaining notes are on the crystal's structure and ground state.", "r²SCAN+rVV10 puts Cu's and Ag's filled d levels too high, so such a compound's gap is typically 0.6 to 1.1 eV too narrow, and can close.", "With spin–orbit coupling a gap in r²SCAN+rVV10 is usually too narrow, so it needn't be nearer the real one than the gap without."], "structure": {"cell": {"a": 13.203, "b": 6.286, "c": 6.202, "beta": 117.03}, "sites": [["Ag", "4c", 0.1178, 0, 0.857], ["Ga", "4c", 0.1218, 0.478, 0.3823], ["Te", "2a", 0, 0.712, 0], ["Te", "4c", 0.2499, 0.7346, 0.7343], ["Se", "2b", 0, 0.2667, 0.5]], "relaxed_in": "r²SCAN+rVV10", "starting_structure": "a calculated one from the Open Quantum Materials Database"}, "values": {"gap_slope_with_pressure_meV_per_GPa": 62.9, "gap_slope_with_log_volume_eV": -3.25, "least_direct_gap_slope_with_log_volume_eV": -3.25, "hydrostatic_bulk_modulus_GPa": 51.6}, "ground_state": {"method": "r²SCAN+rVV10", "program": "dft", "energy_above_hull_meV_per_atom": 9, "band_gap_eV": 0.77, "band_gap_with_spin_orbit_eV": 0.63, "magnetic_order": "none"}, "notes_on_the_results": {"notes": ["With 2% less and more volume (steps of 0.02 in ln V), and the shape and atoms relaxed, the pressure changes by +1.08 and −0.98 GPa, which is a bulk modulus of 51.6 GPa. Each 1% of volume changes a by 0.37%, b by 0.28% and c by 0.33%, and the angles too.", "The r²SCAN+rVV10 gap changes by +67 meV when squeezed and by −63 meV when stretched, so dE/d ln V is −3.25 eV and dE/dP is 62.9 meV per GPa.", "The gap stays direct, so the least direct gap has nearly the same slope."]}, "run_times": {"this_property": ["r²SCAN+rVV10 relaxation in a fixed cell, 7 runs (8 atoms, 180 k-points): from 27 s (3 steps) to 90 s (8 steps) on 16 vCPUs, summing to 7.2 min.", "r²SCAN+rVV10 single point with band energies, 3 runs (8 atoms, 120 k-points): from 14 s (bands at 49 k-points) to 22 s (bands at 58 k-points) on 16 vCPUs (AMD EPYC), summing to 52 s.", "Together these used 2.2 vCPU-hours."]}}